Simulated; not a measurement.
{"subject": "Diffusion of one Rh adatom on Rh(100)", "series": ["Adatoms on Rh(100), in which the adatom changes", "Rh adatoms on metals' fcc (100) faces, in which the substrate's metal changes", "Metals' own adatoms on metals' fcc (100) faces, in which the metal changes"], "substrate": "The cell has Rh₈₀ and one adatom, in 10.71 × 10.71 Å at 90°, and is 23.1 Å high. It was cut from the fcc crystal (a = 3.788 Å in r²SCAN+rVV10), with close-packed rows along x, and its lowest 32 atoms are held. The clean slab was relaxed in each semilocal method, also from one random shake, which found nothing lower by over 0.02 eV. No other reconstruction was tried, whatever the real face does.", "method": {"r²SCAN+rVV10": "Plane-wave PAW in the DFT code, with a cutoff of 450 eV (the middle of a smooth one), 3 × 3 k-points centred on Γ, Gaussian smearing of 0.15 eV extrapolated to zero, and a dipole correction. Spin is collinear, with a free moment. Each site and saddle is converged to 0.03 eV/Å on DFT's own forces, and each saddle's DFT curvature along its path is negative or nearly zero, unless a doubt says otherwise. Forces had an SCF tolerance of 1e-6 eV an atom, which is looser than the default. Each energy had the default, and the program's search for lower electronic states.", "PBEsol": "Converged in the same way at its own lattice constant (-0.2%), with a cutoff of 420 eV. Its points began at r²SCAN+rVV10's, and it had no search of its own for other sites or paths.", "RPBE": "Converged in the same way at its own lattice constant (+1.7%), with a cutoff of 420 eV. Its points began at r²SCAN+rVV10's, and it had no search of its own for other sites or paths.", "search": "The learned potential PET-MAD-S v1.6.0 and then PET-OMat-S v1.0.0, corrected to this case's 12 r²SCAN+rVV10 points, proposed the structures. From 5 unlike places it found 1 site and traced 1 path between sites, and 2 exchanges with one surface atom, of which DFT followed the lowest if it came within about 0.6 eV of the hops. Every energy here is DFT's, but which sites a saddle joins, and the stability of each point in other directions, rest on that corrected potential.", "left_out": "The energies have no zero-point or thermal part, and no spin–orbit coupling. The cell is neutral, and the surface has no defects but those named."}, "known_errors": ["Against 87 measured barriers on flat faces, mostly of metals, r²SCAN+rVV10's median error is 26% (0.08 eV), more often too high than too low, which misses our mark of 20%. Between cases that share an adatom or a substrate and differ by over 0.1 eV, it has the right order in 169 of 186 pairs, with a mean error of 47% of the mean difference. The measurements have errors too, and those of different laboratories sometimes differ severalfold. On the 67 that all three have, the median errors are 25% in r²SCAN+rVV10, 26% in PBEsol and 19% in RPBE.", "Against 26 measured adsorption energies of metal atoms, nearly all on metals, r²SCAN+rVV10's median error is 26% (0.53 eV; always guessing the measured median gives 15%), and it binds too strongly in 21. That misses our mark of 10%.", "A harder search from other starts, begun on another potential, was made for 24 random cases of this sort. It changed none of 31 barriers by over 0.03 eV, and 2 more had a value in only one of the searches. Rearranged structures are only met by chance, and it met one over 0.1 eV below the usual search's lowest in 1 of those cases. In one its lowest site was 1.6 eV (20%) higher.", "In 15 random cases on flat metals, two more layers with a finer k-mesh and more vacuum changed barriers by a mean of 0.01 eV (2% of their mean size) and at most 0.03 eV, and adsorption energies by a mean of 0.04 eV (1% or less of their mean size) and at most 0.14 eV. In 1 case the larger cell gave no barrier. In one more the two cells' lowest sites were unlike structures, 2.8 eV apart.", "In 11 random cases on flat metals, a wider cell changed barriers by a mean of 0.01 eV (3% of their mean size) and at most 0.07 eV, and adsorption energies by a mean of 0.04 eV (1% of their mean size) and at most 0.11 eV. In one more the two cells' lowest sites were unlike structures, 1.1 eV apart."], "meanings": "An adsorption energy is from the clean slab and the free atom, and is negative where the atom binds. A barrier for hopping is the highest saddle on the lowest route that was found from the adatom's lowest site to a copy of it, less that site's energy. A structure counts as rearranged, and not as a site, if an atom of the slab has left its place, or if the adatom lies over 2 Å below where it would touch the slab from above (by covalent radii). In an exchange the adatom takes a surface atom's place, and that atom becomes the adatom. Its barrier also counts from the lowest site.", "doubts": ["Some of these results are doubtful; see the notes after them."], "energies_eV": {"barrier for hopping, in the easiest direction": {"r²SCAN+rVV10": 0.937, "PBEsol": 1.012, "RPBE": 0.859}, "barrier for exchange with a surface atom": {"r²SCAN+rVV10": 1.143, "PBEsol": 1.326, "RPBE": 1.084}, "adsorption energy": {"r²SCAN+rVV10": -4.967, "PBEsol": -5.741, "RPBE": -4.318}}, "agreement_between_methods": ["The barrier for hopping spans 0.153 eV among these 3 methods, or 16% of their mean size.", "The adsorption energy spans 1.423 eV among these 3 methods, or 28% of their mean size.", "Of the easiest hop and exchange, the easiest hop is lower in r²SCAN+rVV10, PBEsol and RPBE.", "They agree on the sign of each energy that more than one of them gives."], "rates_per_second": {"about": "At 25, 100, 250 and 400 °C, for crossing one copy of that saddle from the site that its barrier counts from, by transition-state theory with no tunnelling or recrossing. Every method takes r²SCAN+rVV10's prefactors, which treat the adatom alone, on a held slab, as a quantum harmonic oscillator. The prefactors haven't been checked against measurements, and an error of 0.1 eV in a barrier changes a rate 49-fold at 25 °C and 5.6-fold at 400 °C.", "hopping, in the easiest direction": {"prefactor": "2.7e12, 2.7e12, 2.7e12, 2.7e12 (from vibrations of 3.3, 3.3 and 5.3 THz at the site, and 3.8 and 5.6 THz across the saddle)", "r²SCAN+rVV10": "3.9e-4, 5.9e-1, 2.5e3, 2.6e5", "PBEsol": "2.1e-5, 5.7e-2, 4.8e2, 7.1e4", "RPBE": "8.1e-3, 6.7e0, 1.4e4, 9.9e5", "fastest_over_slowest": "3.9e2, 1.2e2, 30, 14"}, "exchange with a surface atom": {"prefactor": "2.7e12, 2.7e12, 2.7e12, 2.7e12 (assumed to be that for hopping in the easiest direction, so these rates may be tenfold off or more)", "r²SCAN+rVV10": "1.3e-7, 9.8e-4, 2.6e1, 7.4e3", "PBEsol": "1.0e-10, 3.3e-6, 4.5e-1, 3.2e2", "RPBE": "1.3e-6, 6.1e-3, 9.6e1, 2.0e4", "fastest_over_slowest": "1.2e4, 1.9e3, 2.1e2, 65"}}, "routes_in_r²SCAN+rVV10": {"barrier for hopping, in the easiest direction": "Routes of this height span the whole plane. On the corrected potential one of them has 1 move, of 2.7 Å, and advances by (0.0, 2.7) Å.", "barrier for exchange with a surface atom": "On the corrected potential the Rh atom that is pushed out ends 3.8 Å from where the adatom was."}, "sites_and_saddles_in_r²SCAN+rVV10": {"lowest site": {"place": "a fourfold hollow", "nearest_neighbours_A": "2 Rh at 2.51, 2 Rh at 2.52", "height_over_the_clean_slab's_outermost_atom_A": 1.66, "most_displaced_atom_of_the_slab": "Rh, by 0.06 Å", "adatom's_Bader_charge_e": 0.0, "adatom's_Hirshfeld_moment_muB": 0.93, "cell's_moment_muB": 2.01, "change_in_the_work_function_eV": -0.29, "atoms_around_the_adatom_A": "Rh 0.00 0.00 0.00; Rh 1.36 -1.36 -1.61; Rh 1.36 1.37 -1.61; Rh -1.37 -1.36 -1.61; Rh -1.37 1.37 -1.61; Rh 0.00 0.00 -3.46"}, "saddle of the hop": {"energy_over_the_lowest_site_eV": 0.937, "place": "a bridge", "nearest_neighbours_A": "2 Rh at 2.35", "height_over_the_clean_slab's_outermost_atom_A": 1.83, "most_displaced_atom_of_the_slab": "Rh, by 0.15 Å", "adatom's_Bader_charge_e": 0.04, "adatom's_Hirshfeld_moment_muB": 1.21, "cell's_moment_muB": 2.25, "change_in_the_work_function_eV": -0.33, "adatom's_rough_share_of_the_motion_along_the_path": 0.97, "atoms_around_the_adatom_A": "Rh 0.00 0.00 0.00; Rh 1.49 0.00 -1.81; Rh -1.49 0.00 -1.82; Rh 1.35 2.67 -1.80; Rh -1.35 2.67 -1.80; Rh -1.35 -2.67 -1.80; Rh 1.35 -2.67 -1.80; Rh 0.00 1.34 -3.61; Rh 0.00 -1.34 -3.61"}, "saddle of the exchange": {"energy_over_the_lowest_site_eV": 1.143, "nearest_neighbours_A": "1 Rh at 2.37, 2 Rh at 2.42", "height_over_the_clean_slab's_outermost_atom_A": 1.32, "most_displaced_atom_of_the_slab": "Rh, by 1.77 Å, with its neighbours 1 Rh at 2.37, 2 Rh at 2.42 Å", "adatom's_Bader_charge_e": 0.03, "adatom's_Hirshfeld_moment_muB": 0.92, "cell's_moment_muB": 2.7, "change_in_the_work_function_eV": -0.15, "adatom's_rough_share_of_the_motion_along_the_path": 0.49, "atoms_around_the_adatom_A": "Rh 0.00 0.00 0.00; Rh -1.68 -1.67 0.00; Rh -0.85 1.84 -1.32; Rh 1.84 -0.85 -1.32; Rh 1.84 1.84 -1.30; Rh 0.49 0.49 -3.13; Rh -2.17 0.50 -3.11; Rh 0.50 -2.17 -3.11; Rh -3.52 -0.82 -1.31; Rh -0.82 -3.52 -1.31; Rh -3.52 1.85 -1.33; Rh 1.85 -3.52 -1.33"}}, "clean_surface": {"work_function_eV": {"r²SCAN+rVV10": 5.21, "PBEsol": 5.24, "RPBE": 4.9}, "top_layer's_d_band_centre_from_the_Fermi_level_eV": {"r²SCAN+rVV10": {"Rh": -1.83}}}, "free_atom": {"moment_muB": {"r²SCAN+rVV10": 3.0, "PBEsol": 3.0, "RPBE": 3.0}}, "notes_on_the_results": {"doubts": ["For the clean slab, the program warned in r²SCAN+rVV10 that it couldn't rule out a lower magnetic state.", "For the lowest site and saddle of the exchange, the program warned in r²SCAN+rVV10 that it couldn't confirm the electronic state as the lowest."]}, "run_times": ["r²SCAN+rVV10 relaxation of a bulk metal in the DFT code (1 atoms): 9 s on 8 vCPUs (AMD EPYC).", "r²SCAN+rVV10 relaxation of a clean slab (80 atoms): 1,579 s on 16 vCPUs (AMD EPYC).", "search for sites and paths on the learned potential PET-MAD-S v1.6.0 (81 atoms): 174 s on 8 vCPUs (AMD EPYC).", "r²SCAN+rVV10 single points that steer the search in the DFT code, 3 runs (81 atoms): 178 to 273 s each on 16 vCPUs (AMD EPYC).", "search for sites and paths on the learned potential PET-OMat-S v1.0.0, corrected to the DFT points so far, 5 runs (81 atoms): 82 to 151 s each on 8 vCPUs (AMD EPYC, Intel Xeon).", "r²SCAN+rVV10 points that settle a minimum, and its search for lower states, in the DFT code (81 atoms): 2,581 s on 16 vCPUs (AMD EPYC).", "r²SCAN+rVV10 points that settle a saddle, and its search for lower states, in the DFT code, 2 runs (81 atoms): 1,964 to 2,039 s each on 16 vCPUs (AMD EPYC).", "r²SCAN+rVV10 single point of a clean slab, with the search for lower states, in the DFT code (80 atoms): 1,683 s on 16 vCPUs (AMD EPYC).", "r²SCAN+rVV10 states of a free atom in the DFT code (1 atoms): 35 s on 8 vCPUs (AMD EPYC).", "r²SCAN+rVV10 single points for the adatom's vibrations in the DFT code, 2 runs (81 atoms): 619 to 632 s each on 16 vCPUs (AMD EPYC).", "PBEsol relaxation of a bulk metal in the DFT code (1 atoms): 8 s on 8 vCPUs (AMD EPYC).", "PBEsol relaxation of a clean slab, 2 runs (80 atoms): 23 to 301 s each on 16 vCPUs (AMD EPYC).", "PBEsol single point of a clean slab, with the search for lower states, in the DFT code (80 atoms): 259 s on 16 vCPUs (AMD EPYC).", "PBEsol states of a free atom in the DFT code (1 atoms): 15 s on 8 vCPUs (AMD EPYC).", "PBEsol points that settle a minimum, and its search for lower states, in the DFT code (81 atoms): 747 s on 16 vCPUs (AMD EPYC).", "PBEsol points that settle a saddle, and its search for lower states, in the DFT code, 2 runs (81 atoms): 486 to 537 s each on 16 vCPUs (AMD EPYC).", "RPBE relaxation of a bulk metal in the DFT code (1 atoms): 8 s on 8 vCPUs (AMD EPYC).", "RPBE relaxation of a clean slab, 2 runs (80 atoms): 21 to 274 s each on 16 vCPUs (AMD EPYC).", "RPBE single point of a clean slab, with the search for lower states, in the DFT code (80 atoms): 300 s on 16 vCPUs (AMD EPYC).", "RPBE states of a free atom in the DFT code (1 atoms): 13 s on 8 vCPUs (AMD EPYC).", "RPBE points that settle a minimum, and its search for lower states, in the DFT code (81 atoms): 409 s on 16 vCPUs (AMD EPYC).", "RPBE points that settle a saddle, and its search for lower states, in the DFT code, 2 runs (81 atoms): 334 to 485 s each on 16 vCPUs (AMD EPYC)."]}